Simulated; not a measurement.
{"formula": "IrPS", "space_group": "Pca2_1", "property": "electric field gradients and quadrupole couplings", "method": {"name": "r²SCAN", "program": "dft", "known_error": "These runs use's own PAW data, which differ from the ground state's."}, "notes": ["The gradients are for atoms at rest. Vzz is the tensor's principal value of largest size. A coupling is the size of eQVzz/h, for the isotope's tabulated quadrupole moment Q (Stone, IAEA, INDC(NDS)-0833, 2021).", "Spin–orbit coupling is left out, which can move the gradients at and beside Ir. In our tests it moved some heavy elements' by next to nothing, and Bi's in Bi₂Se₃ by over half.", "The remaining notes are on the crystal's structure and ground state.", "The gap in r²SCAN is typically 20 to 30% too narrow, by our tests.", "With spin–orbit coupling a gap in r²SCAN is usually too narrow, so it needn't be nearer the real one than the gap without."], "values": {"sites": {"Ir": {"Vzz_1e21_V_per_m2": -3.78, "asymmetry": 0.53, "Vzz_axis": "at 51° to its shortest bond (to P)", "isotope": "191Ir", "quadrupole_coupling_size_MHz": 74.6, "highest_NQR_line_MHz": 39.0}, "P": {"Vzz_1e21_V_per_m2": 10.7, "asymmetry": 0.02}, "S": {"Vzz_1e21_V_per_m2": 6.84, "asymmetry": 0.06, "isotope": "33S", "quadrupole_coupling_size_MHz": 11.5, "highest_NQR_line_MHz": 5.75}}}, "structure": {"cell": {"a": 5.666, "b": 5.691, "c": 5.652}, "sites": [["Ir", "4a", 0.008, 0.2417, 0], ["P", "4a", 0.112, 0.1337, 0.3848], ["S", "4a", 0.1095, 0.642, 0.105]], "relaxed_in": "r²SCAN", "starting_structure": "a calculated one from the Open Quantum Materials Database"}, "ground_state": {"method": "r²SCAN", "program": "dft", "energy_above_hull_meV_per_atom": 0, "magnetic_order": "none"}, "notes_on_the_results": {"notes": ["By Löwdin's projections in the DFT code, Ir's d orbitals hold 7.96 electrons, and dxy + dx²−y² − (dxz + dyz)/2 − dz² is −0.12, with z along the axis of Vzz. These counts move charge from anions to cations, so they compare only between sites with like neighbours, and to about 0.03 electron. A positive imbalance makes Vzz more positive, but uneven p orbitals, which aren't counted, often outweigh it.", "The gradient at Ir is less sure than the known error says."]}, "run_times": {"this_property": ["r²SCAN single point with electric field gradients (12 atoms, 200 k-points): 28 s on 4 vCPUs (Intel Xeon).", "r²SCAN single point (12 atoms, 200 k-points): 26 s on 4 vCPUs (AMD EPYC).", "Together these used 3.6 vCPU-minutes."]}}